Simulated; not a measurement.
{"formula": "GeTe", "space_group": "R3m", "property": "relaxed structure and ground state", "method": {"name": "rev-vdW-DF2", "program": "VASP 6.6.1", "in_general": "The crystal is relaxed with density functional theory in VASP, a plane-wave PAW code, using rev-vdW-DF2, a nonlocal van der Waals functional, with spin. DFT starts from a learned potential's guess (PET-MAD or PET-OMat) where that lies near the starting structure, and from the starting structure too where the guess goes far. A few collinear magnetic orders are tried wherever a moment survives, and the relaxation keeps the starting symmetry unless such an order lowers it. All this is at 0 K, for perfectly ordered crystals, without zero-point energy, spin–orbit coupling or a Hubbard U. VASP gives the energies, forces and stresses, and our own optimiser moves the atoms and the cell, with the stress corrected for the finite cutoff.", "caveats": ["Spin–orbit coupling, which is left out, may narrow or close this gap. In our tests on 257 tellurides, pooled over methods from PBE and r²SCAN to hybrids and G₀W₀, it took 0.2 eV off the gap in the median, and up to 0.6."]}, "structure": {"cell": {"a": 4.211, "c": 10.776}, "sites": [["Ge", "3a", 0, 0, 0], ["Te", "3a", 0, 0, 0.4708]], "relaxed_in": "rev-vdW-DF2", "starting_structure": "a calculated one from the Materials Project", "before_relaxation": {"space_group": "R3m", "cell": {"a": 4.189, "c": 11.037}, "sites": [["Ge", "3a", 0, 0, 0], ["Te", "3a", 0, 0, 0.4634]]}}, "values": {"volume_Å3_per_atom": 27.59, "density_g_per_cm3": 6.03, "formation_energy_eV_per_atom": -0.105, "band_gap_eV": 0.54, "least_direct_gap_eV": 0.72, "magnetic_order": "none"}, "notes_on_the_results": {"notes": ["Relaxed GeTe: space group R3m, 2 atoms in the primitive cell, 27.59 Å³ per atom, 6.03 g/cm³", "Neighbours: Ge has 6 Te (3 at 2.85 and 3 at 3.22 Å). Te has 6 Ge (3 at 2.85 and 3 at 3.22 Å).", "Formation energy: −0.105 eV per atom, from Ge (space group Fd-3m) and trigonal Te (space group P3_121).", "Magnetism: no moments survive from a start with parallel spins.", "Band gap (rev-vdW-DF2): 0.54 eV, indirect, from a point near k = (0.17, 0, 0.74) to the zone-boundary point k = (0.5, 0, 0.5). The least direct gap is 0.72 eV, at the zone-boundary point k = (0.5, 0, 0.5). Spin–orbit coupling, which is left out, may narrow or close this gap. In our tests on 257 tellurides, pooled over methods from PBE and r²SCAN to hybrids and G₀W₀, it took 0.2 eV off the gap in the median, and up to 0.6. Here k is in the reciprocal axes of the conventional cell."]}, "run_times": {"this_calculation": ["VASP, rev-vdW-DF2 single point (2 atoms, 108 k-points, spin-polarised, light settings): 13 s on 16 vCPUs (AMD EPYC).", "The learned potential PET-OMat, finite-difference Hessian to precondition DFT's relaxation, 2 runs (2 atoms): 6 to 8 s each on 4 vCPUs (AMD EPYC).", "VASP, rev-vdW-DF2 relaxation, 2 runs (2 atoms, 4 steps): 26 s (108 k-points) and 2.0 min (7×7×7 k-mesh) on 16 vCPUs (AMD EPYC).", "VASP, rev-vdW-DF2 single point with band energies (2 atoms, 7×7×7 k-mesh, bands at 353 k-points): 45 s on 16 vCPUs (Intel Xeon).", "Together these used 55 vCPU-minutes."]}}